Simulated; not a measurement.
{"formula": "MgZnSn2As4", "space_group": "I-4", "property": "point defect", "of": {"defect": "Fe on Sn's site", "site": ["Sn", "2b", 0, 0, 0.5]}, "method": {"name": "HSE06 supercell at one k-point, with the atoms held where r²SCAN+rVV10 left them after a search in PBEsol, and corrected for its size", "program": "VASP 6.6.1, with our DFT code for the band gap and the permittivities, our DFT code for the step to the valence-band top, and pydefect 0.10.1 for the correction", "known_error": "Twelve levels of V to Ni in five semiconductors, none an oxide or halide, lay 0.2 eV too near the valence band on average and up to 0.75. Any check of this hybrid's levels against measurement, here or in the notes, used r²SCAN's step from the supercell's highest filled level to the valence-band top. None was repeated with the hybrid's own step, which is used here. That step is calculated in our DFT code, and is taken to be the same in VASP."}, "notes": ["Charges from +2 to −4 were calculated, in a supercell of 48 atoms whose images lie 11.1 Å apart. There, at one mean-value k-point, away from Γ, VASP relaxed 34 defect structures with PBEsol, and then, with r²SCAN+rVV10, the best at each charge that the defect held. A relaxation stops, often at its first step in the second functional, once it is predicted to gain under 4 meV more in the first or 8 meV in the second, and that gain is counted. One that runs out of steps may have up to 50 meV left. The size correction (after Kumagai and Oba) uses a static permittivity of 13.6 to 14.1 by axis. Of two sites it is on the one that is lowest at a charge of −2, by 0.00 eV in PBEsol. Its other charges were started only there, and on another site its levels may differ.", "Where Fe has a partly filled d or f shell, its levels are less sure, since its structures and spins are r²SCAN's, and a hybrid too can misplace such a shell.", "Only the nearest neighbours are listed, so longer bonds may be left out."], "caution": "Some of these results are doubtful; see the notes after them.", "values": {"host_band_gap_eV": 0.97, "stable_charges": [0, -1], "transition_levels": [{"charges": "0/-1", "above_valence_band_eV": null, "below_conduction_band_eV": null}]}, "structure": {"cell": {"a": 5.942, "c": 11.848}, "sites": [["Mg", "2a", 0, 0, 0], ["Zn", "2c", 0, 0.5, 0.25], ["Sn", "2b", 0, 0, 0.5], ["Sn", "2d", 0, 0.5, 0.75], ["As", "8g", 0.2376, 0.2593, 0.1288]], "relaxed_in": "r²SCAN+rVV10", "starting_structure": "a calculated one from the Open Quantum Materials Database"}, "ground_state": {"method": "r²SCAN+rVV10", "program": "our DFT code", "energy_above_hull_meV_per_atom": 8, "magnetic_order": "none"}, "notes_on_the_results": {"notes": ["VASP then ran HSE06 on five of the defect's structures and on the perfect cell, with the atoms held. Those are the states that were stable in r²SCAN or might become so, and the hybrid hasn't tested any other charge. The valence-band top is the perfect cell's highest level, moved by HSE06's own step from its k-point to the true top, and the gap of 1.0 eV is HSE06's by our DFT code. These values leave out spin–orbit coupling, which narrows the ground state's gap by 0.08 eV. The step from the perfect cell's highest filled level to the valence-band top is 0.20 eV, by two HSE06 runs in our DFT code on r²SCAN+rVV10's structures: the perfect supercell at its one k-point, and the crystal's own cell on a k-mesh. Having only one k-point shifts that level, usually downwards through the exact exchange, and counting the step from it cancels that error.", "A carrier is widely spread in the hybrid. In so small a cell its exchange with itself and the size correction then make its level too deep, so that isn't settled. In our tests such acceptors came out 0.15 to 0.35 eV deeper than measured.", "As the Fermi level rises through the gap, the defect's charge goes from 0 to −1. (0/−1) isn't settled, and came out 0.23 eV above the valence-band top and 0.75 eV below the conduction-band bottom. No positive state was found to be stable in the gap (though the crossing (+1/0) lies only 0.17 eV inside the valence band).", "Counting from the valence-band top, the study from r²SCAN+rVV10's energies, in the same gap, has (0/−1) at 0.24 eV.", "At a charge of −1, with five unpaired electrons and 87% of the atoms' spin on one Fe, it has 4 As at 2.42 Å, where Sn had 4 As at 2.61 Å. At a charge of 0, with four unpaired electrons and 90% of the atoms' spin on one Fe, it has 4 As at 2.39 Å, where Sn had 4 As at 2.61 Å.", "At a charge of −2, HSE06 leaves a force of 0.7 eV/Å, net of any in the perfect cell, on an atom of a localised state that misses being stable by 0.03 eV, so that state might gain up to some tenths of an eV by relaxing. At a charge of 0 a carrier has a wide orbital, which in so small a cell gains up to 0.10 eV too much by exchange with itself, so it may be bound that much less.", "The remaining notes are on the crystal's structure and ground state.", "At its size, the gap in r²SCAN+rVV10 is typically 20 to 40% too narrow, by our tests, and can be under half the real one."]}, "run_times": {"this_property": ["Our DFT code, r²SCAN single point, 2 runs (8 atoms): 8 s (4×4×4 k-mesh) and 13 s (200 k-points) on 4 vCPUs.", "Our DFT code, r²SCAN single point with band energies, 3 runs (8 atoms): from 9 s (5×5×5 k-mesh, bands at 4 k-points) to 29 s (128 k-points, bands at 97 k-points) on 4 vCPUs (AMD EPYC), summing to 49 s.", "Our DFT code, HSE06 single point with band energies (8 atoms, 75 k-points, bands at 1 k-point): 51 s on 16 vCPUs (AMD EPYC).", "Our DFT code, r²SCAN DFPT Γ-point phonons, permittivity and Born charges with their ground state (8 atoms, 200 k-points, further k-points of its own for the field's response): 2.3 min on 16 vCPUs (AMD EPYC).", "pydefect, finite-size charge corrections, 42 runs: 2 to 3 s each on 4 vCPUs, summing to 91 s.", "Our DFT code, HSE06 single point of the perfect supercell for the step to the valence-band top (48 atoms, 1 k-point): 19 s on 16 vCPUs (Intel Xeon).", "Our DFT code, HSE06 single point with band edges for the step to the valence-band top (8 atoms, 125 k-points): 22 s on 16 vCPUs (Intel Xeon).", "Its runs, timed or not, include those on the perfect crystal, and the semilocal search for the defect's structures."]}}